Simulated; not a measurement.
{"formula": "NaLa2TaO6", "space_group": "P2_1/c", "property": "Seebeck coefficient against doping and temperature", "of": {"carriers": "holes"}, "method": {"name": "Boltzmann equation at a constant relaxation time, on r²SCAN's bands with spin–orbit coupling", "program": "The DFT code and BoltzTraP2 26.3.1", "known_error": "In our only tests with gaps over 1 eV in r²SCAN, on three oxides and TiCoSb, whose gaps reach 2.2 eV, it fell short of all 14 measured coefficients, typically by a third. Our checks add no k-points between the lines that a note describes, so a value can occasionally be off by several times what they show, above all where many bands cross near an edge, as in a supercell."}, "notes": ["Each mass is that of one parabolic band with as many holes and the same conductivity or Seebeck coefficient.", "The values without an axis are for grains of all orientations side by side. In so low a symmetry the axes are the conductivity's principal ones, which are found anew at each doping and temperature.", "While one sign of carrier conducts, the coefficient depends on how the relaxation time changes with energy, and not on its length. The second set of values has scattering in proportion to the density of states, which in doped crystals missed measurements by more, nearly always falling short, and sometimes had the wrong sign.", "Doping only moves the Fermi level in the static crystal's bands, which is crude at 10²¹ per cm³. Phonon drag and polarons are left out, and whether the crystal can be so doped or so heated isn't calculated.", "The remaining notes are on the crystal's structure and ground state.", "In a wide-gap oxide of Ti, V, Nb, Ta, Mo or W, the gap in r²SCAN is typically 0 to 15% below the measured edge of absorption, by our tests."], "caution": "Some of these results are doubtful; see the notes after them.", "values": {"net_doping_per_cm3": [1e+18, 1e+19, 1e+20, 1e+21], "seebeck_coefficient_microvolt_per_K": {"300 K": [760, 561, 363, 170], "600 K": [814, 616, 418, 219], "900 K": [847, 648, 450, 251]}, "seebeck_coefficient_with_scattering_by_density_of_states_microvolt_per_K": {"300 K": [717, 519, 321, 131], "600 K": [793, 595, 397, 201], "900 K": [832, 634, 435, 238]}, "seebeck_coefficient_by_axis_microvolt_per_K": {"best conducting": {"300 K": [762, 564, 366, 173], "600 K": [816, 618, 419, 220], "900 K": [844, 646, 448, 248]}, "second": {"300 K": [744, 546, 348, 154], "600 K": [805, 606, 408, 210], "900 K": [842, 644, 445, 248]}, "third": {"300 K": [776, 577, 379, 183], "600 K": [823, 625, 426, 227], "900 K": [857, 659, 460, 261]}}, "conductivity_over_relaxation_time_1e18_per_ohm_m_s": {"300 K": [0.0059, 0.059, 0.58, 5.2], "600 K": [0.0037, 0.037, 0.37, 3.4], "900 K": [0.0027, 0.027, 0.27, 2.5]}, "conductivity_over_relaxation_time_by_axis_1e18_per_ohm_m_s": {"best conducting": {"300 K": [0.0083, 0.083, 0.82, 7.5], "600 K": [0.0054, 0.054, 0.54, 5.0], "900 K": [0.0039, 0.039, 0.39, 3.7]}, "second": {"300 K": [0.0056, 0.056, 0.55, 4.7], "600 K": [0.0032, 0.032, 0.32, 2.9], "900 K": [0.0023, 0.023, 0.22, 2.1]}, "third": {"300 K": [0.0037, 0.037, 0.37, 3.5], "600 K": [0.0026, 0.026, 0.25, 2.4], "900 K": [0.0019, 0.019, 0.19, 1.8]}}, "fermi_level_below_the_valence_band_top_eV": {"300 K": [-0.17, -0.11, -0.05, 0.01], "600 K": [-0.4, -0.28, -0.16, -0.04], "900 K": [-0.65, -0.47, -0.29, -0.1]}, "conductivity_mass_in_electron_masses": {"300 K": [4.8, 4.8, 4.9, 5.4], "600 K": [7.6, 7.6, 7.6, 8.2], "900 K": [10, 10, 10, 11]}, "seebeck_mass_in_electron_masses": {"300 K": [7.8, 7.8, 7.8, 7.3], "600 K": [6.0, 6.0, 6.0, 5.6], "900 K": [5.1, 5.1, 5.1, 4.9]}, "highest_power_factor_over_relaxation_time_1e10_W_per_m_K2_s": {"300 K": 15, "600 K": 16, "900 K": 16}, "doping_at_that_power_factor_per_cm3": {"300 K": 9e+20, "600 K": 1e+21, "900 K": 1e+21}, "seebeck_coefficient_at_that_power_factor_microvolt_per_K": {"300 K": 182, "600 K": 219, "900 K": 251}, "gap_of_these_bands_eV": 4.53}, "structure": {"cell": {"a": 5.692, "b": 5.975, "c": 9.882, "beta": 124.32}, "sites": [["Na", "2a", 0, 0, 0], ["La", "4e", 0.2293, 0.0587, 0.7456], ["Ta", "2d", 0.5, 0, 0.5], ["O", "4e", 0.1634, 0.1753, 0.4489], ["O", "4e", 0.2615, 0.7226, 0.4304], ["O", "4e", 0.3884, 0.0521, 0.2718]], "relaxed_in": "r²SCAN", "starting_structure": "a calculated one from the Materials Project"}, "ground_state": {"method": "r²SCAN", "program": "dft", "energy_above_hull_meV_per_atom": 0, "magnetic_order": "none"}, "notes_on_the_results": {"notes": ["The bands have a gap of 4.53 eV, against a gap of 4.54 eV without spin–orbit coupling. r²SCAN puts empty f bands too low and filled ones too high, so these results would be unreliable if the narrow f bands of La lay near a band edge, which this calculation doesn't tell.", "Within 0.3 eV of their top, the valence bands have maxima at the zone-boundary point k = (0, 0.5, 0) (one valley, shared by 2 bands), at the zone-boundary point k = (0.5, 0, −0.5) (one valley, 0.12 eV lower), at the zone-boundary point k = (0.5, 0, 0) (one valley, 0.13 eV lower), at a point near k = (0.49, 0.15, −0.63) (one valley, 0.20 eV lower) and further off at other points. Here k is in the reciprocal axes of the conventional cell. Valleys with a barrier of under 15 meV between them count as one. Where two bands cross, the interpolation can make the crossing look like a valley.", "The sums count the calculated bands' states within 1.2 eV of the band edges, with BoltzTraP2's limit on the Fermi function's argument (fd._FD_XMAX) set to 60. For the second set, our script finds the mean squared velocity at each energy in bins of 0.005 meV, on up to eight randomly shifted k-meshes.", "BoltzTraP2 interpolated the bands from 521 k-points that symmetry leaves distinct, and misses further points near the edges by about 1 meV. The crystal's lattice planes lie up to 8.2 Å apart, so each k-point near a band edge was put on a line of 12 across the zone, at right angles to those planes. As a check, the sums were repeated with lines of half as many, and with a Fourier series that is smoother from one line to the next, each time with other random shifts. That changes the given tables of Seebeck coefficients and conductivities by 1% or less, with a coefficient's size taken as at least 86 μV/K and at most 500.", "The highest power factor is sought among the dopings of 10¹⁷ to 10²¹ per cm³ that give the coefficient the carriers' own sign, and leave the Fermi level within 0.5 eV of the gap. At 600 and 900 K it is still rising at one of those limits."]}, "run_times": {"this_property": ["r²SCAN+SOC single point with band energies, 2 runs (20 atoms, 36 k-points): 28 s (bands at 48 k-points) and 81 s (bands at 170 k-points) on 16 vCPUs (AMD EPYC).", "r²SCAN+SOC single point with band energies, 2 runs (20 atoms, 36 k-points): 85 s (bands at 175 k-points) and 85 s (bands at 174 k-points) on 16 vCPUs (Intel Xeon).", "BoltzTraP2, band interpolation and Boltzmann transport, 3 runs (20 atoms, 30 bands): from 32 s (266 irreducible k-points) to 35 s (521 irreducible k-points) on 4 vCPUs (AMD EPYC), summing to 1.7 min.", "BoltzTraP2, band interpolation and search for valleys (20 atoms, 30 bands, 178 irreducible k-points): 2 s on 4 vCPUs (AMD EPYC).", "Together these used 81 vCPU-minutes."]}}